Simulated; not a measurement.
{"formula": "SrZn2As2", "space_group": "P-3m1", "property": "point defect", "of": {"defect": "As vacancy"}, "method": {"name": "HSE06 supercell at one k-point, with the atoms held where r²SCAN left them after a search in PBEsol, and corrected for its size", "program": "VASP 6.6.1, with our DFT code for the band gap and the permittivities, our DFT code for the step to the valence-band top, and pydefect 0.10.1 for the correction", "known_error": "Seven anion vacancies' levels were 0.5 eV from measured ones on average. Any check of this hybrid's levels against measurement, here or in the notes, used r²SCAN's step from the supercell's highest filled level to the valence-band top. None was repeated with the hybrid's own step, which is used here. That step is calculated in our DFT code, and is taken to be the same in VASP."}, "notes": ["Charges from +3 to −3 were calculated, in a supercell of 50 atoms whose images lie 10.3 Å apart. There, at one mean-value k-point, away from Γ, VASP relaxed 23 defect structures with PBEsol, and then, with r²SCAN, the best at each charge that the defect held. A relaxation stops, often at its first step in the second functional, once it is predicted to gain under 4 meV more in the first or 8 meV in the second, and that gain is counted. One that runs out of steps may have up to 50 meV left. The size correction (after Kumagai and Oba) uses a static permittivity of 17 to 20 by axis."], "caution": "Some of these results are doubtful; see the notes after them.", "structure": {"cell": {"a": 4.214, "c": 7.271}, "sites": [["Sr", "1a", 0, 0, 0], ["Zn", "2d", "1/3", "2/3", 0.3713], ["As", "2d", "1/3", "2/3", 0.7278]], "relaxed_in": "r²SCAN", "starting_structure": "a calculated one from the Materials Project"}, "values": {"host_band_gap_eV": 1.14, "stable_charges": [1, -2], "further_charges_may_be_stable": true, "transition_levels": [{"charges": "+1/-2", "above_valence_band_eV": 0.95, "below_conduction_band_eV": 0.19}]}, "ground_state": {"method": "r²SCAN", "program": "our DFT code", "energy_above_hull_meV_per_atom": 0, "magnetic_order": "none"}, "notes_on_the_results": {"notes": ["VASP then ran HSE06 on six of the defect's structures and on the perfect cell, with the atoms held. Those are the states that were stable in r²SCAN or might become so, and the hybrid hasn't tested any other charge. The valence-band top is the perfect cell's highest level, moved by HSE06's own step from its k-point to the true top, and the gap of 1.1 eV is HSE06's by our DFT code. The step from the perfect cell's highest filled level to the valence-band top is 0.48 eV, by two HSE06 runs in our DFT code on r²SCAN's structures: the perfect supercell at its one k-point, and the crystal's own cell on a k-mesh. Having only one k-point shifts that level, usually downwards through the exact exchange, and counting the step from it cancels that error.", "As the Fermi level rises through the gap, the defect's charge goes from +1 to −2. (+1/−2) lies 0.95 eV above the valence-band top and 0.19 eV below the conduction-band bottom. It takes more than one electron at once, but there the charge 0 lies 0.07 eV higher and −1 lies 0.07 eV higher, so near that a negative U isn't shown.", "Counting from the valence-band top, the study from r²SCAN's energies, in the same gap, has (+1/−1) at 0.83 eV; (−1/−2) at 0.84 eV.", "At a charge of +1, its 4 nearest Zn (at first 2.54 to 2.59 Å away) move by up to 0.1 Å outwards and 0.6 Å inwards. At a charge of −2, with one unpaired electron and 47% of the atoms' spin on two Zn, one Zn atom nearby moves 2.5 Å, into the empty site, and then has 3 Zn at 2.42 to 2.54 Å and 3 Sr at 3.17 to 3.22 Å.", "That near the conduction-band bottom, and at so high a charge, (+1/−2) may not lie in the gap at all, given the error of the correction for the cell's size.", "At a charge of −2 it has in effect become Zn on As's site beside a vacancy of Zn. No barrier to that change was calculated, so a plain vacancy may persist, with other levels. Only the nearest neighbours are listed, so longer bonds may be left out.", "The remaining notes are on the crystal's structure and ground state.", "Learned potentials relaxed some other structures of this formula and put them higher, and DFT didn't calculate them, so one may still be lower.", "At its size, the gap in r²SCAN is typically 20 to 40% too narrow, by our tests, and can be under half the real one."]}, "run_times": {"this_property": ["Our DFT code, r²SCAN single point (5 atoms, 144 k-points): 5 s on 4 vCPUs (Intel Xeon 6975P-C).", "Our DFT code, HSE06 single point with band energies (5 atoms, 196 k-points, bands at 2 k-points): 94 s on 16 vCPUs (AMD EPYC 7R43).", "Our DFT code, r²SCAN single point with band energies (5 atoms, 196 k-points, bands at 4 k-points): 3 s on 4 vCPUs (Intel Xeon 6975P-C).", "Our DFT code, r²SCAN DFPT Γ-point phonons, permittivity and Born charges with their ground state (5 atoms, 375 k-points, further k-points of its own for the field's response): 43 s on 16 vCPUs (AMD EPYC).", "pydefect, finite-size charge corrections, 31 runs: 2 to 5 s each on 4 vCPUs, summing to 1.7 min.", "Our DFT code, HSE06 single point of the perfect supercell for the step to the valence-band top (50 atoms, 1 k-point): 20 s on 16 vCPUs (Intel Xeon).", "Our DFT code, HSE06 single point with band edges for the step to the valence-band top (5 atoms, 196 k-points): 10 s on 16 vCPUs (Intel Xeon).", "Its runs, timed or not, include those on the perfect crystal, and the semilocal search for the defect's structures."]}}